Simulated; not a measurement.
{"formula": "BaPt2B", "space_group": "Ima2", "property": "electric field gradients and quadrupole couplings", "method": {"name": "r²SCAN", "program": "dft", "known_error": "These runs use's own PAW data, which differ from the ground state's."}, "notes": ["The gradients are for atoms at rest. Vzz is the tensor's principal value of largest size. A coupling is the size of eQVzz/h, for the isotope's tabulated quadrupole moment Q (Stone, IAEA, INDC(NDS)-0833, 2021). A site's number counts its element's sites in the structure's order.", "Spin–orbit coupling is left out, which can move the gradients at and beside Pt. In our tests it moved some heavy elements' by next to nothing, and Bi's in Bi₂Se₃ by over half."], "caution": "Some of these results are doubtful; see the notes after them.", "structure": {"cell": {"a": 5.451, "b": 10.854, "c": 5.679}, "sites": [["Ba", "4b", 0.25, 0.1298, 0], ["Pt", "4a", 0, 0, 0.4927], ["Pt", "4b", 0.25, 0.7143, 0.8055], ["B", "4b", 0.25, 0.6217, 0.1361]], "relaxed_in": "r²SCAN", "starting_structure": "a guess, made by putting other elements into another crystal's structure, and relaxing or resizing it with learned potentials"}, "values": {"sites": {"Ba": {"Vzz_1e21_V_per_m2": 11.5, "asymmetry": 0.2, "isotope": "137Ba", "quadrupole_coupling_size_MHz": 65.6, "highest_NQR_line_MHz": 33.0}, "Pt1": {"Vzz_1e21_V_per_m2": -34.0, "asymmetry": 0.05, "Vzz_axis": "at 30° to its shortest bond (to B)"}, "Pt2": {"Vzz_1e21_V_per_m2": -35.8, "asymmetry": 0.81, "Vzz_axis": "towards a neighbouring B"}, "B": {"Vzz_1e21_V_per_m2": -1.16, "asymmetry": 0.19, "isotope": "11B", "quadrupole_coupling_size_MHz": 1.14, "highest_NQR_line_MHz": 0.573}}}, "ground_state": {"method": "r²SCAN", "program": "dft", "energy_above_hull_meV_per_atom": 0, "magnetic_order": "none"}, "notes_on_the_results": {"notes": ["By Löwdin's projections in the DFT code, Pt1's d orbitals hold 8.88 electrons, and dxy + dx²−y² − (dxz + dyz)/2 − dz² is +0.29, with z along the axis of Vzz; Pt2's d orbitals hold 8.93 electrons, and dxy + dx²−y² − (dxz + dyz)/2 − dz² is +0.29, with z along the axis of Vzz. These counts move charge from anions to cations, so they compare only between sites with like neighbours, and to about 0.03 electron. A positive imbalance makes Vzz more positive, but uneven p orbitals, which aren't counted, often outweigh it.", "The gradient at Pt1 and Pt2 is what is left of large parts that cancel.", "At Ba and B, a coarser mesh of k-points may change the gradient by up to a quarter, or by 0.04 × 10²¹ V/m² where it is small.", "We haven't compared a gradient at Pt1 and Pt2 with measurement, so the known error doesn't cover it.", "Where the asymmetry is near 1, Vzz's sign and axis say little."]}, "run_times": {"this_property": ["r²SCAN single point with electric field gradients (8 atoms, 2,592 k-points): 2.7 min on 4 vCPUs (Intel Xeon).", "r²SCAN single point with electric field gradients on a coarser k-mesh as a check (8 atoms, 1,152 k-points): 41 s on 4 vCPUs (Intel Xeon).", "r²SCAN single point (8 atoms, 600 k-points): 43 s on 4 vCPUs (AMD EPYC).", "Together these used 16 vCPU-minutes."]}}